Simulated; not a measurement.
{"formula": "IrPtP", "space_group": "P2_1/c", "property": "Mössbauer parameters", "of": {"nucleus": "193Ir"}, "method": {"name": "r²SCAN", "program": "dft", "known_error": "These runs use's own PAW data, which differ from the ground state's."}, "notes": ["Spin–orbit coupling is left out, which can move the gradients at and beside Ir and Pt. In our tests it moved some heavy elements' by next to nothing, and Bi's in Bi₂Se₃ by over half.", "Where the asymmetry is near 1, the signs and Vzz's axis say little."], "structure": {"cell": {"a": 5.989, "b": 5.684, "c": 5.419, "beta": 94.38}, "sites": [["Ir", "4e", 0.2249, 0.1564, 0.1979], ["Pt", "4e", 0.3656, 0.6912, 0.0223], ["P", "4e", 0.1392, 0.5305, 0.3138]], "relaxed_in": "r²SCAN", "starting_structure": "a calculated one from the Alexandria database"}, "values": {"sites": {"Ir": {"isomer_shift_mm_per_s": -0.16, "quadrupole_splitting_mm_per_s": 1.61, "Vzz_1e21_V_per_m2": 9.23, "asymmetry": 0.91, "Vzz_axis": "at 23° to its shortest bond (to P)"}}}, "ground_state": {"method": "r²SCAN", "program": "dft", "energy_above_hull_meV_per_atom": 55, "magnetic_order": "none"}, "notes_on_the_results": {"notes": ["The parameters are for atoms at rest. Velocities are for the γ ray of 73 keV. The splitting has the sign of eQVzz, for the ground level's tabulated quadrupole moment Q of +751 mb (Stone, IAEA, INDC(NDS)-0833, 2021).", "By Löwdin's projections in the DFT code, Ir's d orbitals hold 8.04 electrons, and dxy + dx²−y² − (dxz + dyz)/2 − dz² is −0.01, with z along the axis of Vzz. These counts move charge from anions to cations, so they compare only between sites with like neighbours, and to about 0.03 electron. A positive imbalance makes Vzz more positive, but uneven p orbitals, which aren't counted, often outweigh it.", "The isomer shift is against Ir metal, from the density at the nucleus by a straight line that is fitted to the measured shifts of 7 sites. So few sites make the known error itself unsure, and five of them are complex ions, which we calculated in salts of our own choice."]}, "run_times": {"this_property": ["r²SCAN single point with electric field gradients (12 atoms, 1,008 k-points): 98 s on 4 vCPUs (Intel Xeon).", "r²SCAN single point with electric field gradients on a coarser k-mesh as a check (12 atoms, 490 k-points): 35 s on 4 vCPUs (Intel Xeon).", "r²SCAN single point (12 atoms, 490 k-points): 17 s on 16 vCPUs (AMD EPYC).", "Together these used 13 vCPU-minutes."]}}